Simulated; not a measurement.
{"formula": "CrAlB4", "space_group": "Immm", "property": "orbital make-up of the electronic states", "method": {"name": "r²SCAN, with Löwdin's projections of the states", "program": "our DFT code", "known_error": "In our tests on 61 crystals, our DFT code and VASP agreed within 0.05 eV on a centre and 1 point on a share nine times in ten, but another choice of orbitals often changes a share by 10 to 60% of itself, and typically moves a centre by 0.1 eV, or by 0.3 for an early metal's d and 0.7 for a metal's p."}, "notes": ["Our DFT code projects the states on free atoms' orbitals, made orthogonal by Löwdin's method, and our own script averages over energy, so counts and shares are approximate.", "A shell's centre is the mean energy of the middle 80% of its filled states, over all its element's atoms, and its marks are the means around their 10% and 90% points. Its count includes its share of the bonds, so a formally empty shell has one too.", "Energies are from the Fermi level, and states are counted down to −17 eV. A shell may have gaps between its marks, so its centre is a mean and needn't be a level. Weight in a distant band can pull a mark far out, and the centre too.", "Densities of states are of both spins, and are converged to about 5%, except beside narrow peaks and in dips. Those at the Fermi level are averaged over about 0.1 eV, so beside a steep edge they take in its tail.", "The rest of the states lies in shells that aren't named, such as most elements' outer s, or in no orbital, as between the atoms. Most metals' empty p shells aren't projected on, so their neighbours' counts and shares take in part of that weight.", "The remaining notes are on the crystal's structure and ground state.", "r²SCAN puts the magnetic metals Cr, Fe and Co too low in energy beside many of their compounds, so one that has been made can seem unstable, most of all where that element is among its competing phases.", "r²SCAN can give a metal moments that are too large, or that the real one lacks, and can choose the wrong order."], "values": {"filled_shells": {"Cr 3d": {"electrons_per_atom": 5.0, "centre_eV": -2.83, "lower_mark_eV": -7.2, "upper_mark_eV": -0.5}, "Al 3p": {"electrons_per_atom": 1.4, "centre_eV": -8.92, "lower_mark_eV": -14.1, "upper_mark_eV": -3.4}, "B 2p": {"electrons_per_atom": 2.7, "centre_eV": -5.91, "lower_mark_eV": -11.3, "upper_mark_eV": -2.1}}, "states_at_the_fermi_level_per_eV_per_atom": 0.14, "mean_states_per_eV_per_atom_in_ranges_from_the_fermi_level": {"−1.5 to 0 eV": 0.24, "−0.3 to 0 eV": 0.22, "0 to 0.3 eV": 0.13, "0 to 1.5 eV": 0.29}, "shares_at_the_fermi_level_percent": {"Cr 3d": 64, "B 2p": 28, "Al 3p": 2, "the rest": 6}, "states_at_the_fermi_level_per_eV_per_atom_of_its_element": {"Cr 3d": 0.56, "Al 3p": 0.015, "B 2p": 0.06}}, "structure": {"cell": {"a": 2.99, "b": 5.128, "c": 6.331}, "sites": [["Cr", "2a", 0, 0, 0], ["Al", "2c", 0.5, 0.5, 0], ["B", "8l", 0, 0.3335, 0.2469]], "relaxed_in": "r²SCAN", "starting_structure": "a calculated one from the Alexandria database"}, "ground_state": {"method": "r²SCAN", "program": "our DFT code", "energy_above_hull_meV_per_atom": 31, "magnetic_order": "antiferromagnetic"}, "notes_on_the_results": {"notes": ["Within 1.5 eV of the Fermi level the density of states, per eV and atom and averaged over about 0.1 eV, is highest (0.48) at +1.05 eV. Within 1.5 eV of the Fermi level it is lowest (0.12) at +0.05 eV."]}, "run_times": {"this_property": ["Our DFT code, r²SCAN single point with density of states (12 atoms, 504 k-points, 3,146-point k-mesh for the density of states, spin-polarised): 12 s on 16 vCPUs (AMD EPYC)."]}}